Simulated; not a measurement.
{"formula": "Zr3Zn4Se", "space_group": "I4/mcm", "property": "optical response and colour of a metal", "method": {"name": "r²SCAN", "program": "dft", "known_error": "In our tests on 21 metals, its reflectance near 633 nm missed the measured one by 4 percentage points in the median, but by 19 to 28 in copper, TiN and AuAl₂, and in an earlier test by 38 in VN."}, "notes": ["The spectrum is that of independent particles, without local fields or spin–orbit coupling. The free electrons' damping isn't calculated, but taken as 0.1 eV. The transitions between bands are smeared by 0.1 eV, and their lifetimes, which would smooth peaks and dips, are left out.", "A reflectance is a flat surface's at normal incidence, and the colour is that of its mirror reflection in daylight. They and ε are means over polarisations. The film is free-standing and has that mean ε, and the sunlight is AM1.5G. The sphere is far smaller than the wavelength, and a value for a range is a mean over photon energy.", "The lowest plasmon is taken as the first energy at which ε₁ rises through zero with an ε₂ under 2, or under 5 if that zero is sharp. The strongest peak of energy loss can lie far higher. Over 8 eV ε₁ often grazes zero, so the plasmon can be many eV wide, and another zero could have counted. Its energy hasn't been tested against measurement."], "structure": {"cell": {"a": 7.385, "c": 10.302}, "sites": [["Zr", "4a", 0, 0, 0.25], ["Zr", "8h", 0.1579, 0.6579, 0], ["Zn", "16l", 0.1445, 0.6445, 0.3092], ["Se", "4c", 0, 0, 0]], "relaxed_in": "r²SCAN", "starting_structure": "a calculated one from the Open Quantum Materials Database"}, "values": {"unscreened_plasma_energy_of_free_electrons_eV": 3.28, "least_unscreened_plasma_energy_over_polarisations_eV": 2.98, "polarisation_of_plasmon_and_onset": "along c", "lowest_plasmon_eV": 15.57, "interband_onset_eV": null, "reflectance_percent": {"450 nm": 51, "550 nm": 55, "633 nm": 56, "650 nm": 56}, "permittivity_at_633_nm": {"ε1": -1.2, "ε2": 22}, "interband_ε2": {"0.5 eV": 44, "0.75 eV": 31, "1 eV": 32, "1.25 eV": 35, "1.5 eV": 31, "2 eV": 21, "3 eV": 13, "5 eV": 8.8}, "plasmonic_quality_−ε1/ε2_at_633_nm": 0.06, "colour_CIELAB": {"L*": 79, "a*": 0, "b*": 4, "C*": 4}, "sunlight_absorbed_by_an_opaque_piece_percent": 42, "daylight_through_a_10_nm_film_percent": 23, "width_of_hyperbolic_range_eV": 0.0, "absorption_of_a_small_sphere_in_water_um2_per_um3": {"400 to 700 nm": 16, "700 to 1350 nm": 4.5}, "mean_interband_ε2_from_800_to_2500_nm": 33}, "ground_state": {"method": "r²SCAN", "program": "dft", "energy_above_hull_meV_per_atom": 69, "magnetic_order": "none"}, "notes_on_the_results": {"notes": ["The free electrons' plasma energy is 3.28 eV (3.0 across c and 3.8 along c). The plasmon is given for light polarised along c, where the crystal conducts best. That polarisation's ε₁ first rises through zero at 0.74 eV, but with an ε₂ of 24 that is too damped to count as a plasmon. The lowest zero that is sharp, or has little loss, is the plasmon at 15.57 eV.", "Up to 8 eV, the mean ε₂ of the transitions between bands has a local peak of 11 at 5.6 eV. For light polarised along c, the ε₂ of the transitions between bands is already over 1 at 0.3 eV, the lowest energy that is looked at, so no onset is given. A clear window, in which it stays under 1 just above the plasmon, is looked for only where the plasmon lies under 5 eV.", "At 633 nm, by axis, ε is −2.9 + 21i across c and 2.1 + 22i along c. Depending on the polarisation, it reflects 57% across c and 53% along c, a contrast of 4 points.", "The absorption of a small sphere of it in water has no strong, clear peak between 0.5 and 5 eV, but rises to 48 μm² per μm³ by 5 eV. The sphere's plasmon needs ε₁ near −3.5 and a small ε₂.", "From 5.05 eV to 5.43 eV, ε₁ is negative for one polarisation and positive for another, and that is the widest of several such stretches. But to count as hyperbolic it has to be larger in size than ε₂ in both, and no such range is 0.05 eV wide. Within that stretch it comes nearest at 5.24 eV, where ε is 1.6 + 7.8i across c and −1.3 + 9.7i along c."]}, "run_times": {"this_property": ["r²SCAN single point with independent-particle optics (16 atoms, 6×6×6 k-mesh, 215 bands, k·p interpolation between the k-points): 72 s on 4 vCPUs (AMD EPYC)."]}}